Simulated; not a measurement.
{"formula": "Ca5Si2N6", "space_group": "C2/c", "property": "Seebeck coefficient against doping and temperature", "of": {"carriers": "holes"}, "method": {"name": "Boltzmann equation at a constant relaxation time, on r²SCAN's bands with spin–orbit coupling", "program": "The DFT code and BoltzTraP2 26.3.1", "known_error": "In our only tests with gaps over 1 eV in r²SCAN, on three oxides and TiCoSb, whose gaps reach 2.2 eV, it fell short of all 14 measured coefficients, typically by a third. Our checks add no k-points between the lines that a note describes, so a value can occasionally be off by several times what they show, above all where many bands cross near an edge, as in a supercell."}, "notes": ["Each mass is that of one parabolic band with as many holes and the same conductivity or Seebeck coefficient.", "The values without an axis are for grains of all orientations side by side. In so low a symmetry the axes are the conductivity's principal ones, which are found anew at each doping and temperature.", "While one sign of carrier conducts, the coefficient depends on how the relaxation time changes with energy, and not on its length. The second set of values has scattering in proportion to the density of states, which in doped crystals missed measurements by more, nearly always falling short, and sometimes had the wrong sign.", "The highest power factor is sought among the dopings of 10¹⁷ to 10²¹ per cm³ that give the coefficient the carriers' own sign, and leave the Fermi level within 0.5 eV of the gap.", "Doping only moves the Fermi level in the static crystal's bands, which is crude at 10²¹ per cm³. Phonon drag and polarons are left out, and whether the crystal can be so doped or so heated isn't calculated.", "The remaining notes are on the crystal's structure and ground state.", "The gap in r²SCAN is typically 20 to 30% too narrow, by our tests."], "structure": {"cell": {"a": 9.788, "b": 6.029, "c": 12.696, "beta": 100.23}, "sites": [["Ca", "4e", 0, 0.119, 0.25], ["Ca", "8f", 0.0646, 0.2399, 0.9989], ["Ca", "8f", 0.1534, 0.4142, 0.7163], ["Si", "8f", 0.2233, 0.37, 0.4241], ["N", "8f", 0.0584, 0.4566, 0.3727], ["N", "8f", 0.1511, 0.0419, 0.6478], ["N", "8f", 0.2242, 0.0689, 0.4376]], "relaxed_in": "r²SCAN", "starting_structure": "a calculated one from the Materials Project"}, "values": {"net_doping_per_cm3": [1e+18, 1e+19, 1e+20, 1e+21], "seebeck_coefficient_microvolt_per_K": {"300 K": [563, 366, 177, 55], "600 K": [654, 456, 262, 100], "900 K": [710, 512, 316, 136]}, "seebeck_coefficient_with_scattering_by_density_of_states_microvolt_per_K": {"300 K": [521, 324, 138, -6], "600 K": [597, 399, 203, 26], "900 K": [646, 448, 251, 64]}, "seebeck_coefficient_by_axis_microvolt_per_K": {"best conducting": {"300 K": [560, 363, 175, 53], "600 K": [650, 452, 258, 96], "900 K": [705, 506, 310, 130]}, "second": {"300 K": [565, 367, 179, 62], "600 K": [658, 460, 266, 107], "900 K": [717, 519, 323, 143]}, "third": {"300 K": [583, 385, 193, 49], "600 K": [666, 468, 272, 105], "900 K": [726, 527, 331, 155]}}, "conductivity_over_relaxation_time_1e18_per_ohm_m_s": {"300 K": [0.023, 0.22, 2.2, 16], "600 K": [0.019, 0.19, 1.8, 14], "900 K": [0.014, 0.14, 1.4, 11]}, "conductivity_over_relaxation_time_by_axis_1e18_per_ohm_m_s": {"best conducting": {"300 K": [0.045, 0.45, 4.4, 32], "600 K": [0.037, 0.37, 3.6, 26], "900 K": [0.028, 0.28, 2.7, 21]}, "second": {"300 K": [0.018, 0.18, 1.7, 13], "600 K": [0.015, 0.15, 1.5, 11], "900 K": [0.012, 0.12, 1.1, 9.2]}, "third": {"300 K": [0.0047, 0.047, 0.49, 4.3], "600 K": [0.0045, 0.045, 0.44, 3.5], "900 K": [0.0036, 0.036, 0.35, 2.9]}}, "fermi_level_below_the_valence_band_top_eV": {"300 K": [-0.11, -0.05, 0.03, 0.18], "600 K": [-0.27, -0.15, -0.03, 0.15], "900 K": [-0.47, -0.29, -0.11, 0.11]}, "conductivity_mass_in_electron_masses": {"300 K": [1.2, 1.3, 1.3, 1.7], "600 K": [1.5, 1.5, 1.5, 2.1], "900 K": [2.0, 2.0, 2.0, 2.6]}, "seebeck_mass_in_electron_masses": {"300 K": [1.7, 1.7, 1.7, 1.9], "600 K": [1.7, 1.7, 1.7, 1.8], "900 K": [1.8, 1.8, 1.8, 1.8]}, "highest_power_factor_over_relaxation_time_1e10_W_per_m_K2_s": {"300 K": 7.0, "600 K": 16, "900 K": 22}, "doping_at_that_power_factor_per_cm3": {"300 K": 2e+20, "600 K": 4e+20, "900 K": 6e+20}, "seebeck_coefficient_at_that_power_factor_microvolt_per_K": {"300 K": 146, "600 K": 159, "900 K": 175}, "gap_of_these_bands_eV": 2.67}, "ground_state": {"method": "r²SCAN", "program": "dft", "energy_above_hull_meV_per_atom": 0, "magnetic_order": "none"}, "notes_on_the_results": {"notes": ["The bands have a gap of 2.67 eV, against a gap of 2.67 eV without spin–orbit coupling.", "The sums count the calculated bands' states within 1.2 eV of the band edges, with BoltzTraP2's limit on the Fermi function's argument (fd._FD_XMAX) set to 60. For the second set, our script finds the mean squared velocity at each energy in bins of 0.005 meV, on up to eight randomly shifted k-meshes.", "BoltzTraP2 interpolated the bands from 773 k-points that symmetry leaves distinct, and misses further points near the edges by about 1 meV. The crystal's lattice planes lie up to 12.5 Å apart, so each k-point near a band edge was put on a line of 16 across the zone, at right angles to those planes. As a check, the sums were repeated with lines of half as many, and with a Fourier series that is smoother from one line to the next, each time with other random shifts. That changes the given tables of Seebeck coefficients and conductivities by 4% or less, with a coefficient's size taken as at least 86 μV/K and at most 500."]}, "run_times": {"this_property": ["r²SCAN+SOC single point with band energies, 3 runs (26 atoms, 30 k-points): from 33 s (bands at 27 k-points) to 87 s (bands at 113 k-points) on 16 vCPUs (AMD EPYC), summing to 2.7 min.", "r²SCAN+SOC single point with band energies, 3 runs (26 atoms, 30 k-points): from 3.0 min (bands at 211 k-points) to 4.6 min (bands at 210 k-points) on 16 vCPUs (Intel Xeon), summing to 11 min.", "BoltzTraP2, band interpolation and Boltzmann transport, 3 runs (26 atoms, 18 bands): from 23 s (391 irreducible k-points) to 37 s (773 irreducible k-points) on 4 vCPUs (AMD EPYC), summing to 96 s.", "Together these used 3.8 vCPU-hours."]}}